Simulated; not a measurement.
{"formula": "Sc5Ir6In", "space_group": "Immm", "property": "electric field gradients and quadrupole couplings", "method": {"name": "r²SCAN", "program": "dft", "known_error": "These runs use's own PAW data, which differ from the ground state's."}, "notes": ["The gradients are for atoms at rest. Vzz is the tensor's principal value of largest size. A coupling is the size of eQVzz/h, for the isotope's tabulated quadrupole moment Q (Stone, IAEA, INDC(NDS)-0833, 2021). A site's number counts its element's sites in the structure's order.", "Spin–orbit coupling is left out, which can move the gradients at and beside Ir and In. In our tests it moved some heavy elements' by next to nothing, and Bi's in Bi₂Se₃ by over half."], "caution": "Some of these results are doubtful; see the notes after them.", "values": {"sites": {"Sc1": {"Vzz_1e21_V_per_m2": -1.67, "asymmetry": 0.52, "isotope": "45Sc", "quadrupole_coupling_size_MHz": 8.87, "highest_NQR_line_MHz": 1.85}, "Sc2": {"Vzz_1e21_V_per_m2": 0.69, "asymmetry": 0.23, "isotope": "45Sc", "quadrupole_coupling_size_MHz": 3.66, "highest_NQR_line_MHz": 0.781}, "Sc3": {"Vzz_1e21_V_per_m2": 0.05, "asymmetry": 0.22, "isotope": "45Sc", "quadrupole_coupling_size_MHz": 0.244, "highest_NQR_line_MHz": 0.052}, "Ir1": {"Vzz_1e21_V_per_m2": 4.86, "asymmetry": 0.71, "Vzz_axis": "along c", "isotope": "191Ir", "quadrupole_coupling_size_MHz": 96.0, "highest_NQR_line_MHz": 51.8}, "Ir2": {"Vzz_1e21_V_per_m2": -3.56, "asymmetry": 0.06, "Vzz_axis": "along its bonds to In and Sc", "isotope": "191Ir", "quadrupole_coupling_size_MHz": 70.3, "highest_NQR_line_MHz": 35.2}, "In": {"Vzz_1e21_V_per_m2": 1.04, "asymmetry": 0.82, "isotope": "115In", "quadrupole_coupling_size_MHz": 19.5, "highest_NQR_line_MHz": 3.07}}}, "structure": {"cell": {"a": 4.538, "b": 6.426, "c": 13.617}, "sites": [["Sc", "2a", 0, 0, 0], ["Sc", "4i", 0, 0, 0.3372], ["Sc", "4j", 0.5, 0, 0.1681], ["Ir", "4h", 0, 0.2578, 0.5], ["Ir", "8l", 0, 0.2465, 0.1687], ["In", "2d", 0.5, 0, 0.5]], "relaxed_in": "r²SCAN", "starting_structure": "a guess, made by putting other elements into another crystal's structure, and relaxing or resizing it with learned potentials"}, "ground_state": {"method": "r²SCAN", "program": "dft", "energy_above_hull_meV_per_atom": 0, "magnetic_order": "none"}, "notes_on_the_results": {"notes": ["At Ir1, a coarser mesh of k-points changes the gradient by 5%.", "By Löwdin's projections in the DFT code, Ir1's d orbitals hold 8.15 electrons, and dxy + dx²−y² − (dxz + dyz)/2 − dz² is +0.01, with z along the axis of Vzz; Ir2's d orbitals hold 8.12 electrons, and dxy + dx²−y² − (dxz + dyz)/2 − dz² is 0.00, with z along the axis of Vzz. These counts move charge from anions to cations, so they compare only between sites with like neighbours, and to about 0.03 electron. A positive imbalance makes Vzz more positive, but uneven p orbitals, which aren't counted, often outweigh it.", "The gradient at Ir1 and Ir2 is less sure than the known error says.", "At Sc1, Sc2, Sc3 and In, a coarser mesh of k-points may change the gradient by up to a quarter, or by 0.04 × 10²¹ V/m² where it is small.", "Where the asymmetry is near 1, Vzz's sign and axis say little."]}, "run_times": {"this_property": ["r²SCAN single point with electric field gradients (12 atoms, 960 k-points): 80 s on 4 vCPUs (Intel Xeon).", "r²SCAN single point with electric field gradients on a coarser k-mesh as a check (12 atoms, 480 k-points): 46 s on 4 vCPUs (Intel Xeon).", "r²SCAN single point (12 atoms, 480 k-points): 17 s on 16 vCPUs (AMD EPYC).", "Together these used 13 vCPU-minutes."]}}